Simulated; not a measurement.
{"material": "amorphous Er₀.₆Al₀.₄O₁.₅ on 4H-SiC", "family": "amorphous insulators on GaN and silicon carbide", "design": {"channel": "4H-SiC", "host": "Er", "guest": "Al", "share": 0.4, "nitrogen": 0}, "what": "one cell of amorphous Er₀.₆Al₀.₄O₁.₅", "formula": "Al17Er25O63", "method": "Quenched from the melt with the learned potential PET-MAD, which also gave the vibrations, and relaxed with its cell in r²SCAN (our DFT code). The gap with vibrations is from one snapshot, so its difference from the gap at rest is noisy. A gap is at Γ. It passes over one filled level for every 20 anions, and up to as many empty ones that are spread over fewer than ten atoms. The optical permittivity is from r²SCAN in VASP.", "check_against_measurements": {"summary": "Barriers for holes were compared with 18 photoemission values from three groups, mostly of simple oxides on GaN. A change of insulator within one group's values was 0.63 eV off, against 1.03 eV for predicting no change, but among the metal oxides alone it was hardly better than predicting no change. Barriers for electrons failed the same check (1.6 eV off, no better than no change), and oxynitrides, the interface's own dipole and the other properties are unchecked.", "properties": {"barrier for holes": {"bar": "missed, with an error in a change of 0.63 eV, where 0.5 was allowed and predicting no change gives 1.03", "least_change_taken_as_resolved": "0.65 eV"}}, "failed": {"barrier for electrons": "an error in a change of 1.63 eV, against a bar of 0.50 and 1.60 for predicting no change"}}, "known_limit": "Against 12 measured cases on GaN and SiC, ten of this method's conduction edges were within about 0.8 eV, as often high as low. MgO's was about 3 eV too low, and that of an oxide of Al and Ti 1.5 eV too high. So a change in the barrier for electrons between insulators was no better than predicting none. Where our DFT code holds a lanthanide's 4f shell in the core, it uses pslibrary's PAW files with an added f projector. That projector was set by agreement with VASP, so a repeat in VASP isn't wholly independent.", "caveats": ["The learned potential treated Er as Y. DFT has Er with its 4f shell in the core, so the edges leave out any 4f levels.", "By our own rule, a cell is partly crystallised if its cations' strongest Bragg peak is over half a perfect crystal's. Glassy ones have 0.15 to 0.4 of it, and some lie between.", "The hybrid's gaps of these glasses can miss those of real films by about 2 eV either way. Silica's is 9.9 eV against a measured 8.9 (Afanas'ev and Stesmans, 2000), and MgO's barriers on GaN are 2.3 eV for holes and 0.1 for electrons, against a measured 1.2 and 2.8 (Supardan and colleagues, 2019)."], "quench_ps": 14.1, "partly_crystallised": false, "density_g_cm3": 6.637, "optical_permittivity_zz": 3.303, "gap_ev": {"r2scan": 4.399, "hse06": 5.421, "dielectric_dependent_pbe0": 6.654, "dielectric_dependent_pbe0_with_vibrations": 6.453}, "cations": {"Al": {"anions_around": 4.118, "median_bond_angstrom": 1.767}, "Er": {"anions_around": 6.6, "median_bond_angstrom": 2.271}}, "largest_force_left_ev_angstrom": 0.019, "structure_from_learned_potential": {"lattice_angstrom": [[11.346, 0.0, 0.0], [0.0, 11.346, 0.0], [0.0, 0.0, 11.346]], "sites_fractional": [["O", 0.1491, 0.3765, 0.0673], ["Er", 0.9127, 0.2528, 0.3555], ["O", 0.0649, 0.6103, 0.1733], ["O", 0.7036, 0.8505, 0.5556], ["O", 0.8708, 0.7537, 0.9109], ["O", 0.6954, 0.2987, 0.0163], ["Al", 0.5909, 0.3322, 0.9089], ["Al", 0.2748, 0.6379, 0.4811], ["Er", 0.2505, 0.6891, 0.1986], ["Al", 0.244, 0.9543, 0.6528], ["Al", 0.9741, 0.6954, 0.8169], ["Al", 0.504, 0.5626, 0.8271], ["Er", 0.6397, 0.0335, 0.2767], ["O", 0.2262, 0.7912, 0.0106], ["O", 0.2596, 0.5424, 0.3456], ["O", 0.9227, 0.4265, 0.0452], ["Al", 0.0138, 0.8683, 0.6159], ["O", 0.5858, 0.585, 0.2954], ["O", 0.0459, 0.5442, 0.4512], ["Er", 0.3721, 0.9528, 0.0592], ["O", 0.6621, 0.6029, 0.5585], ["O", 0.6501, 0.2863, 0.7741], ["Er", 0.4356, 0.4629, 0.3171], ["Al", 0.0396, 0.4564, 0.1483], ["O", 0.0373, 0.2037, 0.9418], ["O", 0.0759, 0.6109, 0.8958], ["O", 0.7035, 0.8969, 0.7855], ["O", 0.8997, 0.9569, 0.6692], ["O", 0.2169, 0.7501, 0.3973], ["Er", 0.0031, 0.0375, 0.8295], ["Er", 0.5655, 0.2349, 0.5975], ["Al", 0.5313, 0.5238, 0.569], ["O", 0.326, 0.8423, 0.7192], ["Er", 0.0305, 0.7753, 0.0478], ["O", 0.0628, 0.4384, 0.6668], ["O", 0.4795, 0.4716, 0.7008], ["O", 0.7203, 0.6615, 0.1007], ["O", 0.0005, 0.1778, 0.1731], ["Al", 0.1173, 0.2179, 0.0758], ["O", 0.5861, 0.4891, 0.9371], ["Er", 0.3195, 0.1769, 0.8342], ["O", 0.5543, 0.1191, 0.4389], ["Er", 0.533, 0.7108, 0.1298], ["Er", 0.9502, 0.9928, 0.2114], ["O", 0.2462, 0.3725, 0.4891], ["Er", 0.0386, 0.3965, 0.8698], ["O", 0.4695, 0.8858, 0.4247], ["Al", 0.7701, 0.733, 0.2269], ["O", 0.3914, 0.5701, 0.1381], ["O", 0.4596, 0.0688, 0.1912], ["Al", 0.9623, 0.3302, 0.6077], ["O", 0.0651, 0.8162, 0.7633], ["O", 0.9702, 0.9579, 0.0055], ["Er", 0.7403, 0.4682, 0.0938], ["O", 0.3843, 0.8206, 0.2077], ["O", 0.913, 0.612, 0.7057], ["O", 0.5537, 0.0147, 0.6552], ["O", 0.2044, 0.6151, 0.6212], ["O", 0.7617, 0.0371, 0.1153], ["O", 0.4463, 0.2897, 0.9312], ["Al", 0.4867, 0.0045, 0.5183], ["O", 0.3999, 0.0169, 0.8866], ["O", 0.7836, 0.3752, 0.2583], ["O", 0.3552, 0.5683, 0.8726], ["O", 0.8169, 0.6564, 0.3515], ["O", 0.8978, 0.8069, 0.1925], ["Er", 0.2372, 0.7139, 0.8302], ["Er", 0.7577, 0.9043, 0.9695], ["Er", 0.2817, 0.4287, 0.6793], ["Er", 0.8476, 0.1923, 0.0372], ["O", 0.2529, 0.142, 0.0801], ["O", 0.8143, 0.0995, 0.8709], ["Al", 0.0375, 0.5897, 0.6], ["Er", 0.0096, 0.7153, 0.3519], ["O", 0.112, 0.8693, 0.2352], ["Al", 0.7344, 0.9778, 0.6478], ["O", 0.9132, 0.2821, 0.7484], ["Al", 0.3466, 0.1748, 0.2097], ["O", 0.4278, 0.6138, 0.4956], ["O", 0.3851, 0.324, 0.1987], ["O", 0.2594, 0.1262, 0.332], ["Al", 0.1459, 0.4427, 0.3929], ["Er", 0.7404, 0.7188, 0.696], ["O", 0.5579, 0.4004, 0.4763], ["Er", 0.338, 0.4207, 0.0174], ["O", 0.8482, 0.3687, 0.5106], ["O", 0.1319, 0.9377, 0.5446], ["O", 0.8302, 0.0793, 0.3363], ["O", 0.0561, 0.3823, 0.2842], ["O", 0.9882, 0.739, 0.5407], ["O", 0.6537, 0.8317, 0.2607], ["Er", 0.2219, 0.1829, 0.5144], ["O", 0.5476, 0.8563, 0.9988], ["O", 0.2238, 0.354, 0.8437], ["O", 0.1799, 0.0672, 0.741], ["Er", 0.2808, 0.9269, 0.3631], ["Er", 0.7412, 0.4868, 0.4088], ["Al", 0.78, 0.2027, 0.758], ["O", 0.0366, 0.2324, 0.5124], ["O", 0.5658, 0.6928, 0.7774], ["O", 0.7427, 0.1337, 0.6267], ["Er", 0.5953, 0.7472, 0.4306], ["O", 0.3676, 0.245, 0.6561], ["O", 0.3349, 0.0227, 0.5446], ["Er", 0.5059, 0.887, 0.7976]]}, "structure_after_r2scan": {"lattice_angstrom": [[11.162, 0.046, -0.013], [0.046, 11.311, 0.103], [-0.013, 0.103, 11.193]], "sites_fractional": [["O", 0.1487, 0.3784, 0.0679], ["Er", 0.9102, 0.2538, 0.353], ["O", 0.0652, 0.6175, 0.1736], ["O", 0.701, 0.8512, 0.5501], ["O", 0.8808, 0.7563, 0.9267], ["O", 0.6998, 0.2978, 0.0129], ["Al", 0.5911, 0.3315, 0.9063], ["Al", 0.2708, 0.6336, 0.4805], ["Er", 0.2523, 0.6906, 0.1982], ["Al", 0.2451, 0.956, 0.6572], ["Al", 0.9741, 0.6906, 0.8262], ["Al", 0.5036, 0.5634, 0.8261], ["Er", 0.6419, 0.0291, 0.2763], ["O", 0.23, 0.7913, 0.0113], ["O", 0.2583, 0.5415, 0.3408], ["O", 0.9223, 0.4355, 0.0406], ["Al", 0.014, 0.8664, 0.6192], ["O", 0.5842, 0.5876, 0.2959], ["O", 0.0485, 0.5488, 0.453], ["Er", 0.3771, 0.9531, 0.0608], ["O", 0.6627, 0.6017, 0.5558], ["O", 0.647, 0.2862, 0.7683], ["Er", 0.4348, 0.4645, 0.3147], ["Al", 0.0391, 0.4643, 0.1455], ["O", 0.0338, 0.206, 0.9434], ["O", 0.0827, 0.6013, 0.8944], ["O", 0.707, 0.8902, 0.785], ["O", 0.9017, 0.9605, 0.6697], ["O", 0.2124, 0.747, 0.3943], ["Er", 0.0011, 0.0451, 0.8291], ["Er", 0.5645, 0.2316, 0.5924], ["Al", 0.5312, 0.5209, 0.5668], ["O", 0.3284, 0.8422, 0.7242], ["Er", 0.0346, 0.7876, 0.0528], ["O", 0.0612, 0.4372, 0.668], ["O", 0.4771, 0.4722, 0.7011], ["O", 0.7192, 0.6602, 0.099], ["O", 0.9984, 0.1794, 0.1761], ["Al", 0.1168, 0.2199, 0.0777], ["O", 0.5886, 0.4876, 0.9363], ["Er", 0.32, 0.1778, 0.8355], ["O", 0.5544, 0.1152, 0.4361], ["Er", 0.5322, 0.709, 0.1308], ["Er", 0.9481, 0.9954, 0.2136], ["O", 0.2492, 0.3763, 0.4903], ["Er", 0.0374, 0.397, 0.87], ["O", 0.4604, 0.881, 0.4308], ["Al", 0.7707, 0.7306, 0.2252], ["O", 0.3917, 0.57, 0.137], ["O", 0.4668, 0.0692, 0.186], ["Al", 0.9636, 0.3285, 0.6057], ["O", 0.0656, 0.8109, 0.7669], ["O", 0.9718, 0.9672, 0.0075], ["Er", 0.7407, 0.4674, 0.0889], ["O", 0.3868, 0.8199, 0.2097], ["O", 0.9086, 0.6112, 0.7136], ["O", 0.5554, 0.0134, 0.657], ["O", 0.2043, 0.6145, 0.6255], ["O", 0.7616, 0.0335, 0.1159], ["O", 0.4455, 0.2895, 0.932], ["Al", 0.4866, 0.0013, 0.519], ["O", 0.402, 0.0175, 0.8862], ["O", 0.7797, 0.3754, 0.256], ["O", 0.3543, 0.5659, 0.8748], ["O", 0.8216, 0.6501, 0.3486], ["O", 0.8966, 0.8114, 0.1941], ["Er", 0.2373, 0.7121, 0.8326], ["Er", 0.7587, 0.9021, 0.97], ["Er", 0.2816, 0.4287, 0.6823], ["Er", 0.8467, 0.1856, 0.0353], ["O", 0.2556, 0.1443, 0.0778], ["O", 0.8093, 0.0965, 0.8704], ["Al", 0.035, 0.5903, 0.604], ["Er", 0.0086, 0.7178, 0.3527], ["O", 0.1118, 0.8765, 0.236], ["Al", 0.7339, 0.9773, 0.6459], ["O", 0.9155, 0.2757, 0.7474], ["Al", 0.3518, 0.1747, 0.208], ["O", 0.4267, 0.6123, 0.4912], ["O", 0.3877, 0.3251, 0.1987], ["O", 0.2634, 0.1262, 0.3321], ["Al", 0.1434, 0.4433, 0.3919], ["Er", 0.7387, 0.7183, 0.6887], ["O", 0.5582, 0.3982, 0.4741], ["Er", 0.337, 0.4196, 0.0175], ["O", 0.8475, 0.3682, 0.5076], ["O", 0.1355, 0.9312, 0.5448], ["O", 0.8286, 0.0806, 0.3372], ["O", 0.0502, 0.3865, 0.2835], ["O", 0.9806, 0.7398, 0.5428], ["O", 0.6519, 0.8294, 0.2612], ["Er", 0.2282, 0.1881, 0.512], ["O", 0.5496, 0.8562, 0.9992], ["O", 0.2229, 0.3517, 0.8455], ["O", 0.1782, 0.0689, 0.7434], ["Er", 0.2721, 0.9255, 0.3704], ["Er", 0.7394, 0.4865, 0.4047], ["Al", 0.7781, 0.2015, 0.7546], ["O", 0.041, 0.2345, 0.5078], ["O", 0.566, 0.6938, 0.7752], ["O", 0.7422, 0.1341, 0.622], ["Er", 0.589, 0.7452, 0.4284], ["O", 0.3687, 0.2457, 0.6569], ["O", 0.3345, 0.0271, 0.5478], ["Er", 0.5072, 0.8861, 0.7999]]}, "run_times": ["r²SCAN and HSE06 on the channel's crystal in our DFT code (8 atoms): 8 s on 16 vCPUs (Intel Xeon).", "melt, quench and vibrations of the glass with PET-MAD, 6 runs (105 atoms): 2,084 to 3,190 s each on 4 vCPUs (AMD EPYC).", "r²SCAN relaxation of the glass in our DFT code, 6 runs (105 atoms): 154 to 418 s each on 16 vCPUs (Intel Xeon).", "levels of the glass in our DFT code, once with HSE06 and twice with dielectric-dependent PBE0, 6 runs (105 atoms): 184 to 761 s each on 16 vCPUs (AMD EPYC, Intel Xeon).", "melt and quench of the insulator on the channel with PET-MAD, 10 runs (280 atoms): 566 to 3,637 s each on 16 vCPUs (AMD EPYC, Intel Xeon).", "r²SCAN relaxation of the stack in our DFT code, 10 runs (376 atoms): 188 to 374 s each on 16 vCPUs (AMD EPYC, Intel Xeon)."]}